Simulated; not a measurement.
{"formula": "C5H9N2O8Tm", "space_group": "C222_1", "property": "phonon spectrum", "method": {"name": "harmonic phonons by finite displacements in r²SCAN+rVV10", "program": "Our DFT code for the forces and phonopy 4.13 for the dynamical matrices, with our own scripts for the force constants, their interpolation and the sums", "known_error": "In our tests of r²SCAN on insulators without moments, the highest optical frequency at Γ, without any longitudinal shift, was typically 1.3% from the measured one (91 crystals) and the entropy at 298 K 1.2% (62), with nine in ten within about 6 and 4%, but one soft polar mode was 30% too low. Those tests had phonopy's usual interpolation, and not this one, which hasn't been tested against measurement. It's least sure for the softest sound waves, which it can make too stiff or too soft, and so for the displacements, above all in layers, chains or molecules."}, "notes": ["The force constants are from frozen waves at 6 distinct wavevectors, on a superlattice that is at least 13 Å across.", "The LO–TO splitting is from Born charges and ε∞ found by perturbation theory in our DFT code with r²SCAN.", "The optical frequencies at Γ are without the shift of the longitudinal modes.", "The sums over the modes are given whether or not the crystal survives to each temperature, and leave out anharmonicity and thermal expansion.", "The sums also lack the part of the 4f electrons that are held in the core.", "An instability between the calculated wavevectors could be missed, as could a weak one to a uniform strain.", "The Debye temperature is that of a Debye spectrum with the same mean frequency, and can lie far from the usual one, which rests on the sound waves.", "Wavevectors q are in the reciprocal axes of the conventional cell. After ≡ comes the shortest equivalent one.", "Our tests of these vibrations against measurement had no crystal with a partly filled 4f shell in the core.", "The remaining notes are on the crystal's structure and ground state.", "Tm is calculated as trivalent, with its 4f electrons held in the core, so their moment and levels are left out. Its PAW file is pslibrary's, regenerated with an added f projector that was set by agreement with VASP.", "Tm's empty 4f level may really lie below the conduction band, and narrow the gap.", "The gap in r²SCAN+rVV10 is usually too narrow, unless a real 4f level lies inside it."], "structure": {"cell": {"a": 6.564, "b": 18.171, "c": 8.292}, "sites": [["N", "8c", 0.1417, 0.0603, 0.3337], ["H", "4a", 0.2525, 0, 0], ["H", "4b", 0, 0.1536, 0.25], ["H", "4b", 0, 0.8111, 0.25], ["H", "8c", 0.1605, 0.0046, 0.3275], ["H", "8c", 0.207, 0.2088, 0.0573], ["H", "8c", 0.2395, 0.0915, 0.4005], ["Tm", "4b", 0, 0.3568, 0.25], ["C", "4a", 0.4206, 0, 0], ["C", "4b", 0, 0.0937, 0.25], ["C", "4b", 0, 0.8717, 0.25], ["C", "8c", 0.2335, 0.2555, 0.9746], ["O", "8c", 0.0121, 0.4491, 0.0715], ["O", "8c", 0.1669, 0.0961, 0.7725], ["O", "8c", 0.173, 0.3178, 0.0186], ["O", "8c", 0.1771, 0.257, 0.3436]], "relaxed_in": "r²SCAN+rVV10", "starting_structure": "a measured one from the Crystallography Open Database"}, "values": {"has_imaginary_modes": false, "highest_frequency_cm-1": 3476, "optical_frequencies_at_gamma_cm-1": [48, 49, 55, 72, 79, 79, 84, 84, 87, 95, 98, 98, 104, 108, 108, 116, 120, 122, 125, 131, 133, 139, 145, 152, 159, 161, 161, 166, 168, 170, 176, 178, 181, 190, 190, 192, 199, 206, 208, 215, 216, 219, 223, 235, 241, 242, 242, 243, 248, 264, 265, 266, 275, 281, 282, 284, 290, 292, 300, 306, 314, 317, 350, 521, 524, 732, 742, 773, 791, 793, 797, 800, 803, 803, 811, 811, 813, 829, 841, 869, 874, 1057, 1060, 1060, 1062, 1063, 1064, 1079, 1079, 1085, 1085, 1140, 1141, 1150, 1153, 1354, 1354, 1359, 1361, 1380, 1382, 1387, 1389, 1390, 1391, 1394, 1397, 1397, 1401, 1401, 1403, 1414, 1417, 1422, 1431, 1534, 1549, 1597, 1599, 1602, 1604, 1614, 1627, 1628, 1633, 1638, 1712, 1719, 1739, 2954, 2955, 2955, 2959, 2970, 2970, 3001, 3002, 3138, 3138, 3316, 3318, 3364, 3365, 3449, 3450, 3453, 3457], "highest_longitudinal_frequency_at_gamma_cm-1": 3476, "frequencies_at_zone_boundary_cm-1": {"q = (1, 0, 1/2) ≡ (0, 1, 1/2)": [31, 31, 53, 53, 62, 62, 76, 76, 76, 76, 88, 88, 98, 98, 103, 103, 107, 107, 119, 119, 126, 126, 131, 131, 138, 138, 141, 141, 164, 164, 168, 168, 173, 173, 182, 182, 193, 193, 196, 196, 208, 208, 221, 221, 228, 228, 235, 235, 242, 242, 250, 250, 265, 265, 270, 270, 281, 281, 284, 284, 305, 305, 319, 319, 328, 328, 525, 525, 743, 743, 780, 780, 795, 795, 801, 801, 807, 807, 813, 813, 836, 836, 873, 873, 1059, 1059, 1061, 1061, 1064, 1064, 1079, 1079, 1085, 1085, 1141, 1141, 1152, 1152, 1355, 1355, 1361, 1361, 1381, 1381, 1388, 1388, 1392, 1392, 1397, 1397, 1400, 1400, 1404, 1404, 1415, 1415, 1426, 1426, 1540, 1540, 1601, 1601, 1612, 1612, 1619, 1619, 1637, 1637, 1683, 1683, 1734, 1734, 2954, 2954, 2958, 2958, 2970, 2970, 3001, 3001, 3138, 3138, 3318, 3318, 3365, 3365, 3448, 3448, 3461, 3461], "q = (1, 0, 0) ≡ (0, 1, 0)": [31, 32, 50, 58, 62, 68, 72, 77, 80, 80, 85, 93, 94, 96, 100, 102, 103, 107, 120, 121, 124, 125, 126, 130, 139, 140, 142, 152, 159, 160, 169, 170, 175, 176, 180, 183, 185, 192, 194, 204, 212, 216, 221, 224, 224, 230, 231, 239, 241, 242, 246, 248, 262, 264, 266, 269, 280, 281, 284, 284, 294, 311, 314, 319, 336, 340, 523, 529, 731, 743, 773, 790, 795, 798, 801, 802, 806, 806, 811, 818, 829, 842, 869, 874, 1057, 1059, 1060, 1062, 1063, 1065, 1079, 1079, 1085, 1085, 1142, 1143, 1149, 1153, 1354, 1355, 1359, 1364, 1380, 1382, 1387, 1388, 1391, 1393, 1394, 1397, 1400, 1401, 1401, 1410, 1414, 1417, 1422, 1430, 1532, 1550, 1596, 1598, 1608, 1610, 1622, 1623, 1631, 1636, 1683, 1707, 1719, 1739, 2954, 2955, 2955, 2961, 2970, 2970, 3002, 3002, 3138, 3138, 3317, 3318, 3365, 3366, 3448, 3450, 3455, 3476], "q = (0, 0, 1/2)": [37, 37, 55, 55, 66, 66, 72, 72, 81, 81, 82, 82, 94, 94, 103, 103, 111, 111, 120, 120, 125, 125, 126, 126, 139, 139, 146, 146, 156, 156, 175, 175, 176, 176, 178, 178, 191, 191, 194, 194, 214, 214, 218, 218, 233, 233, 234, 234, 240, 240, 243, 243, 265, 265, 273, 273, 280, 280, 285, 285, 300, 300, 317, 317, 338, 338, 523, 523, 748, 748, 781, 781, 795, 795, 801, 801, 809, 809, 813, 813, 835, 835, 872, 872, 1059, 1059, 1061, 1061, 1064, 1064, 1079, 1079, 1085, 1085, 1141, 1141, 1152, 1152, 1355, 1355, 1360, 1360, 1381, 1381, 1390, 1390, 1393, 1393, 1396, 1396, 1399, 1399, 1403, 1403, 1415, 1415, 1426, 1426, 1541, 1541, 1597, 1597, 1609, 1609, 1620, 1620, 1632, 1632, 1689, 1689, 1736, 1736, 2954, 2954, 2958, 2958, 2970, 2970, 3001, 3001, 3138, 3138, 3319, 3319, 3365, 3365, 3450, 3450, 3456, 3456], "q = (1/2, 1/2, 0)": [45, 50, 53, 61, 63, 67, 71, 71, 74, 77, 84, 88, 90, 99, 105, 110, 113, 114, 118, 122, 122, 130, 131, 135, 135, 142, 145, 150, 153, 157, 166, 171, 184, 186, 190, 190, 194, 204, 204, 204, 208, 212, 217, 218, 222, 226, 230, 231, 232, 238, 247, 249, 257, 258, 261, 271, 278, 282, 290, 292, 300, 303, 318, 320, 324, 353, 522, 524, 730, 740, 764, 792, 796, 797, 803, 804, 805, 808, 812, 813, 826, 842, 875, 880, 1058, 1060, 1061, 1061, 1062, 1065, 1079, 1079, 1085, 1085, 1140, 1142, 1150, 1153, 1356, 1356, 1359, 1360, 1384, 1384, 1385, 1385, 1390, 1391, 1397, 1397, 1399, 1399, 1402, 1403, 1415, 1416, 1426, 1431, 1535, 1556, 1590, 1592, 1604, 1610, 1616, 1621, 1630, 1643, 1677, 1706, 1722, 1756, 2954, 2954, 2957, 2957, 2970, 2972, 3001, 3001, 3138, 3138, 3316, 3322, 3364, 3365, 3448, 3452, 3454, 3457], "q = (1/2, 1/2, 1/2)": [45, 45, 56, 56, 64, 64, 72, 72, 83, 83, 86, 86, 89, 89, 108, 108, 112, 112, 118, 118, 124, 124, 135, 135, 142, 142, 148, 148, 159, 159, 170, 170, 180, 180, 187, 187, 199, 199, 205, 205, 210, 210, 216, 216, 226, 226, 232, 232, 234, 234, 245, 245, 254, 254, 266, 266, 287, 287, 289, 289, 299, 299, 320, 320, 338, 338, 524, 524, 735, 735, 782, 782, 793, 793, 803, 803, 805, 805, 811, 811, 835, 835, 879, 879, 1060, 1060, 1061, 1061, 1063, 1063, 1079, 1079, 1085, 1085, 1141, 1141, 1152, 1152, 1356, 1356, 1359, 1359, 1384, 1384, 1385, 1385, 1391, 1391, 1398, 1398, 1398, 1398, 1402, 1402, 1417, 1417, 1428, 1428, 1544, 1544, 1592, 1592, 1606, 1606, 1620, 1620, 1637, 1637, 1692, 1692, 1740, 1740, 2955, 2955, 2956, 2956, 2971, 2971, 3001, 3001, 3138, 3138, 3318, 3318, 3365, 3365, 3449, 3449, 3456, 3456]}, "dispersion_cm-1": {"(ζ, 0, 0)": {"ζ = 0": [0, 0, 0, 48, 49, 55, 72, 79, 84, 84, 84, 88, 96, 98, 99, 104, 108, "…", 3365, 3450, 3451, 3453, 3457], "ζ = 1/2*": [45, 47, 53, 61, 64, 66, 67, 74, 76, 81, 83, 88, 90, 100, 106, "…", 3365, 3448, 3451, 3454, 3457], "ζ = 1": [31, 32, 50, 58, 62, 68, 72, 77, 80, 80, 85, 93, 93, 96, 100, "…", 3366, 3448, 3450, 3455, 3476]}, "(0, ζ, 0)": {"ζ = 0": [0, 0, 0, 48, 49, 55, 72, 79, 79, 84, 84, 87, 95, 98, 99, 104, 108, "…", 3367, 3449, 3450, 3453, 3476], "ζ = 1/2*": [18, 23, 45, 53, 56, 61, 74, 74, 78, 80, 87, 87, 92, 93, 100, 104, "…", 3366, 3448, 3450, 3454, 3476], "ζ = 1": [31, 32, 50, 58, 62, 68, 72, 77, 80, 80, 85, 93, 93, 96, 100, "…", 3366, 3448, 3450, 3455, 3476]}, "(0, 0, ζ)": {"ζ = 0": [0, 0, 0, 48, 50, 55, 72, 79, 79, 84, 84, 87, 95, 98, 99, 105, 108, "…", 3365, 3449, 3453, 3454, 3457], "ζ = 1/4*": [21, 30, 40, 51, 56, 59, 71, 78, 80, 82, 84, 89, 89, 96, 101, "…", 3365, 3449, 3452, 3455, 3456], "ζ = 1/2": [37, 37, 55, 55, 66, 66, 72, 72, 81, 81, 82, 82, 94, 94, 103, 103, 111, 111, 120, 120, 125, 125, 126, 126, 139, 139, 146, 146, 156, 156, "…", 3138, 3138, 3319, 3319, 3365, 3365, 3450, 3450, 3456, 3456]}}, "density_of_states": {"bin_width_cm-1": 200, "percent_of_modes": [26, 18, 1, 4, 7, 9, 9, 7, 7, 0, 0, 0, 0, 0, 4, 3, 3, 3]}, "mean_frequency_cm-1": 993, "mean_frequency_by_element_cm-1": {"N": 641, "H": 1668, "Tm": 137, "C": 910, "O": 480}, "debye_temperature_of_the_mean_frequency_K": 1904, "widest_gap_cm-1": 1197, "branch_groups": [{"branches": 66, "range_cm-1": [0, 353], "kinetic_energy_percent": {"O": 52, "C": 18, "N": 11}}, {"branches": 2, "range_cm-1": [521, 530], "kinetic_energy_percent": {"H": 44, "N": 32, "C": 23}}, {"branches": 2, "range_cm-1": [730, 752], "kinetic_energy_percent": {"H": 83, "N": 13}}, {"branches": 10, "range_cm-1": [764, 818], "kinetic_energy_percent": {"O": 54, "H": 25, "C": 19}}, {"branches": 2, "range_cm-1": [826, 842], "kinetic_energy_percent": {"H": 72, "O": 19}}, {"branches": 2, "range_cm-1": [869, 880], "kinetic_energy_percent": {"H": 79, "C": 18}}, {"branches": 6, "range_cm-1": [1057, 1065], "kinetic_energy_percent": {"H": 66, "C": 26}}, {"branches": 4, "range_cm-1": [1079, 1085], "kinetic_energy_percent": {"H": 58, "C": 36}}, {"branches": 2, "range_cm-1": [1140, 1143], "kinetic_energy_percent": {"N": 50, "H": 47}}, {"branches": 2, "range_cm-1": [1149, 1153], "kinetic_energy_percent": {"H": 86, "C": 13}}, {"branches": 4, "range_cm-1": [1354, 1364], "kinetic_energy_percent": {"H": 84}}, {"branches": 16, "range_cm-1": [1380, 1431], "kinetic_energy_percent": {"H": 40, "O": 33, "C": 25}}, {"branches": 2, "range_cm-1": [1532, 1557], "kinetic_energy_percent": {"H": 76, "C": 20}}, {"branches": 8, "range_cm-1": [1588, 1643], "kinetic_energy_percent": {"C": 50, "H": 28, "O": 17}}, {"branches": 4, "range_cm-1": [1661, 1757], "kinetic_energy_percent": {"C": 62, "O": 14, "N": 14}}, {"branches": 4, "range_cm-1": [2954, 2961], "kinetic_energy_percent": {"H": 92}}, {"branches": 2, "range_cm-1": [2970, 2972], "kinetic_energy_percent": {"H": 92}}, {"branches": 2, "range_cm-1": [3001, 3002], "kinetic_energy_percent": {"H": 92}}, {"branches": 2, "range_cm-1": [3138, 3138], "kinetic_energy_percent": {"H": 91}}, {"branches": 2, "range_cm-1": [3316, 3325], "kinetic_energy_percent": {"H": 96}}, {"branches": 2, "range_cm-1": [3364, 3367], "kinetic_energy_percent": {"H": 96}}, {"branches": 4, "range_cm-1": [3448, 3476], "kinetic_energy_percent": {"H": 90, "N": 10}}], "zero_point_energy_meV_per_atom": 184.6, "vibrational_free_energy_meV_per_atom": {"50 K": 184, "100 K": 183, "200 K": 175, "298 K": 161, "600 K": 98, "1000 K": -25}, "vibrational_entropy_J_per_K_mol_atoms": {"50 K": 1.6, "100 K": 4.9, "200 K": 10.6, "298 K": 15.0, "600 K": 24.8, "1000 K": 34.3}, "isochoric_heat_capacity_J_per_K_mol_atoms": {"50 K": 3.0, "100 K": 6.6, "200 K": 9.9, "298 K": 11.9, "600 K": 16.6, "1000 K": 20.1}, "isochoric_specific_heat_at_298_K_J_per_g_K": 0.752, "mean_on_site_force_constant_N_per_m": {"N": 899, "H": 235, "Tm": 257, "C": 939, "O": 434}, "rms_displacement_along_one_axis_at_298_K_Å": {"N": 0.192, "H": 0.271, "Tm": 0.091, "C": 0.145, "O": 0.149}, "rms_displacement_along_one_axis_at_0_K_Å": {"N": 0.087, "H": 0.159, "Tm": 0.033, "C": 0.07, "O": 0.072}, "rms_displacement_by_axis_at_298_K_Å": {"N": {"a": 0.172, "b": 0.213, "c": 0.19}, "H": {"a": 0.298, "b": 0.236, "c": 0.276}, "Tm": {"a": 0.091, "b": 0.083, "c": 0.099}, "C": {"a": 0.155, "b": 0.118, "c": 0.159}, "O": {"a": 0.145, "b": 0.135, "c": 0.167}}}, "ground_state": {"method": "r²SCAN+rVV10", "program": "our DFT code", "energy_above_hull_meV_per_atom": 122, "magnetic_order_without_4f_moments": "none"}, "notes_on_the_results": {"notes": ["For the interpolation, each force constant, apart from the dipoles' part, which is summed by Ewald's method, is shared among its pair's periodic images, with weights that fall as the seventh power of their distance, and the shares are then adjusted to meet Born and Huang's conditions of rotational invariance and zero stress. That leaves the modes at the superlattice's own wavevectors as they were calculated.", "The zone's boundary is listed only where a wave doubles the cell. The softest mode there has 49% of its kinetic energy on Tm, 36% on O and 10% on C. O moves furthest.", "The dispersion's lines are in the reciprocal axes of the conventional cell, and run from Γ up to the wave that doubles the primitive cell. A point with * is interpolated, which is least sure for the lowest branches, and can make a real mode imaginary, or an imaginary one real. At ζ = 0 the longitudinal modes have their shift for that direction. Only the lowest and the highest modes are listed, and … stands for the rest."]}, "run_times": {"this_property": ["Our DFT code, r²SCAN+rVV10 single point, 350 runs: from 10 s (50 atoms, 48 k-points) to 1.9 min (100 atoms, 24 k-points) on 16 vCPUs, summing to 4.8 h.", "Our DFT code, r²SCAN DFPT permittivity and Born charges with their ground state (50 atoms, 24 k-points): 3.3 min on 16 vCPUs (Intel Xeon).", "phonopy, phonon spectrum and thermal properties from given force constants (50 atoms): 15 s on 4 vCPUs (AMD EPYC).", "phonopy, phonon spectrum and thermal properties from given force constants (50 atoms): 3.2 min on 1 vCPU (Intel Xeon).", "phonopy, phonon density of states from given force constants (50 atoms): 50 s on 1 vCPU (Intel Xeon).", "phonopy, phonon dispersion from given force constants (50 atoms): 5 s on 1 vCPU (Intel Xeon).", "Together these used 78 vCPU-hours."]}}